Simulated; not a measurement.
{"defect": "Nb in place of Al", "place": "2.1 Å from the electrode's outer plane at interface 1", "stack": "amorphous Al₂O₃ between Mo(110) electrodes with 6.2 more O per nm²", "series": ["Nb in place of the oxide's cation, in a stack of amorphous Al₂O₃ between Mo(110) electrodes with 6.2 more O per nm², by its depth", "Impurities in place of the oxide's cation at interface 1, in a stack of amorphous Al₂O₃ between Mo(110) electrodes with 6.2 more O per nm², by the element", "Nb in place of the oxide's cation at the interface, for amorphous Al₂O₃ between electrodes, by the electrode"], "model": "The clean cell has 259 atoms and an area of 112 Å², with sides of 10.3 and 10.9 Å. It repeats the electrode and the oxide with no vacuum, so it's a shorted capacitor with two interfaces, whose outer planes of metal are 19.3 Å apart. The electrode is 5 atomic planes of bcc Mo(110). It has r²SCAN's lattice. The oxide has 7 O atoms beyond its formula for each interface. So thin a glass lies partly in layers along the electrodes. The learned potential PET-MAD melted the oxide and cooled it over 19 ps to its bulk's density, with springs that kept the electrode whole and the layers from mixing. r²SCAN took one of 3 such stacks, in which less space charge was frozen than in the lowest, tried 14 local disturbances on it (none of the last round lowered it by over 0.06 eV), and relaxed its atoms and period. It is one model, and a real interface has many structures. A barrier comes from a straight line through the oxide's inner potentials, extended towards the metal, though in a glass they can bend. ", "method": "Plane-wave PAW DFT, with waves that fade out about a cutoff of 510 eV and end at 561, a shifted 2×2×1 k-mesh and 0.2 eV of Gaussian smearing, extrapolated to none. The meta-GGA r²SCAN relaxed all the atoms. The screened hybrid HSE06, the meta-GGA LAK and the GGA PBEsol are single points on its structures. Each functional's last run had a search for lower electronic states, and a free spin unless a note says otherwise. A hybrid gives the oxide the widest gap of these, and is the least suited to the metal. The learned potential PET-MAD relaxed 12 starts at this site. r²SCAN relaxed 3 of the resulting forms. Before r²SCAN's lowest form was chosen, another learned potential relaxed 64 distortions of the best so far, and r²SCAN relaxed 3 of the new forms that it gave. The lattice is the clean stack's. Every formation energy includes r²SCAN's step to a 4×4×1 mesh, which is −0.00 eV. The oxide's band edges are its bulk's in the same functional, lined up by the potential at its inner atoms. A glass's lie in the tails of its bands. The cell is neutral, so any charge on the defect comes from the electrodes, whose Fermi level sets it. Every value is for this cell's 8.9 × 10¹³ defects per cm², with no correction to a lone defect. Inside the oxide that density favours smaller charges, lowers a positive defect's levels and raises a negative one's. No value has vibrations or temperature.", "known_errors": "Against 10 measured barriers for electrons, in stacks with stoichiometric interfaces, HSE06 was 1.34 eV off on average (42% of their size), mostly too low. That failed our check, as it did no better between like cases than predicting no change. Against 8 measured barriers for electrons, in stacks with oxidised interfaces, HSE06 was 0.80 eV off on average (25% of their size), mostly too low. That failed our check, as it did no better between like cases than predicting no change. A defect's shift of the barrier had the measured sign in 9 of 9 cases in HSE06, as a median over sites, though 7 of those medians were under 0.1 eV. No formation energy or size of a shift was checked. Where this model's barriers differ from a real gate's, a defect inside the oxide can take another charge there, and its energy differs by about its charge times that. In r²SCAN, doubling the cell's area (at one k-point) lowered the formation energies of charged defects inside the oxide by 0.07 to 0.21 eV in HfO₂ (four cases, averaging 3.5% of their mean size) and by 0.4 to 0.5 eV in SiO₂ (three, 23%). It moved two in amorphous Al₂O₃ by −0.1 and +0.7 eV, the second of which had rebuilt the small cell's glass, and two at an interface by up to 0.06 eV. A harder search, from other random starts, agreed within 0.02 eV in 22 of 23 sampled cases, and lowered one O vacancy in a glass by 1.4 eV (23%). Both used only PET-MAD. Further starts from another learned potential lowered 5 of 50 cases by over 0.1 eV, by a median of 0.4 eV (19%) and up to 4.8, and the method says whether this case had those. No search annealed, so a lower form can still be missed, above all in a glass.", "conventions": "A formation energy exchanges atoms with bcc Nb and fcc Al. A solid element has its r²SCAN structure and no spin, and a hybrid's energy for a metal is a doubtful zero. Edges and peaks count from the Fermi level, and the near atoms' places from the defect, with z rising through the oxide from interface 1 to 2. The barrier runs from the Fermi level to the oxide's conduction edge. The bands' shift fades towards a far electrode because the two are shorted. The barrier's shift follows that of the bands back to the nearer interface, and a positive one raises the electrode's effective work function. A peak is one in the density of Kohn–Sham states on the oxide's atoms near the defect, between −5 and +2.8 eV, and isn't a charge transition level. An orbital of both spins that lay wholly on those atoms would count as two states.", "the_site_in_the_clean_stack_in_r²SCAN": [{"atom": "Al113", "bonds_angstrom": ["O 1.80", "O 1.83", "O 1.84", "O 1.88", "O 2.05"], "bader_charge": 2.56}], "formation_energy_eV": {"HSE06": 1.41, "LAK": 1.55, "r²SCAN": 1.5, "PBEsol": 1.24}, "electron_barrier_of_the_clean_interface_eV": {"HSE06": 1.79, "LAK": 1.5, "r²SCAN": 1.46, "PBEsol": 1.01}, "shift_of_that_barrier_eV": {"HSE06": 0.08, "LAK": 0.09, "r²SCAN": 0.08, "PBEsol": 0.07}, "agreement_of_the_functionals": {"formation_energy": "the same sign in all, with a spread of 0.31 eV, or 22% of its mean size", "shift_of_the_barrier": "the same sign in all, with a spread of 0.02 eV, or 25% of its mean size"}, "relaxed_structure": {"r²SCAN": {"bonds_angstrom": {"Nb260": {"O97": 2.02, "O251": 2.04, "O227": 2.07, "O150": 2.11, "O214": 2.15, "Mo80": 3.13}}, "broken_bonds_angstrom": {"Mo71–O247": 3.01, "Mo80–O165": 3.09}, "largest_move_of_a_host_atom_angstrom": {"within 5 Å": 0.42, "beyond": 0.3}, "near_atoms_angstrom": {"Nb260": [0.0, 0.0, 0.0], "O97": [0.26, 1.6, 1.21], "O251": [1.89, -0.04, -0.78], "O227": [-1.66, -0.46, 1.15], "O150": [-0.38, -1.9, -0.84], "O214": [0.71, -1.13, 1.68], "Mo67": [0.99, 1.15, -2.25], "Mo71": [-1.45, -0.91, -2.29], "Mo70": [1.32, -1.63, -2.13], "Al222": [-0.9, -1.72, 2.36], "Mo80": [-1.61, 1.72, -2.06], "Al225": [-2.94, 0.68, 0.89], "Al226": [2.3, -0.85, 2.37], "O168": [2.89, 0.7, 1.73], "Al142": [1.86, 2.22, 1.88], "O247": [-3.22, 1.03, -0.82], "Al217": [-0.57, 3.21, 1.56]}}}, "other_minima_without_the_electronic_search": {"r²SCAN": [{"eV_higher": 0.25, "bonded_to": "five O"}, {"eV_higher": 0.6, "bonded_to": "five O and one Mo"}, {"eV_higher": 0.72, "bonded_to": "five O and one Mo"}]}, "electrons": {"HSE06": {"oxide_edges_nearest_the_defect_in_the_clean_stack_eV": {"valence": -3.65, "conduction": 1.79}, "those_edges_as_the_layer_of_defects_shifts_them_eV": {"valence": -3.58, "conduction": 1.85}, "peaks_that_it_adds_in_that_gap": "none found", "bader_electrons_gained_by_the_electrode": 0.27, "bader_charges": {"Nb260": 2.08, "O97": -1.57, "O251": -1.22, "O227": -1.58, "O150": -1.22, "O214": -1.59, "Mo80": 0.24}, "their_changes_from_the_clean_stack": {"O97": 0.16, "O251": 0.16, "O227": 0.13, "O150": 0.09, "O214": 0.12, "Mo80": 0.01}, "spin_on_the_near_atoms_muB": 0.44, "shift_of_the_oxide's_bands_eV_by_distance_from_that_interface": {"4 Å": 0.07, "7 Å": 0.04, "10 Å": 0.03, "13 Å": 0.02, "16 Å": 0.0}}, "LAK": {"oxide_edges_nearest_the_defect_in_the_clean_stack_eV": {"valence": -2.98, "conduction": 1.5}, "those_edges_as_the_layer_of_defects_shifts_them_eV": {"valence": -2.91, "conduction": 1.57}, "peaks_that_it_adds_in_that_gap": "none found", "bader_electrons_gained_by_the_electrode": 0.25, "bader_charges": {"Nb260": 2.07, "O97": -1.58, "O251": -1.23, "O227": -1.59, "O150": -1.23, "O214": -1.61, "Mo80": 0.24}, "their_changes_from_the_clean_stack": {"O97": 0.16, "O251": 0.15, "O227": 0.13, "O150": 0.08, "O214": 0.12, "Mo80": 0.03}, "spin_on_the_near_atoms_muB": 0.53, "shift_of_the_oxide's_bands_eV_by_distance_from_that_interface": {"4 Å": 0.07, "7 Å": 0.05, "10 Å": 0.04, "13 Å": 0.02, "16 Å": 0.0}}, "r²SCAN": {"oxide_edges_nearest_the_defect_in_the_clean_stack_eV": {"valence": -2.92, "conduction": 1.46}, "those_edges_as_the_layer_of_defects_shifts_them_eV": {"valence": -2.85, "conduction": 1.53}, "peaks_that_it_adds_in_that_gap": "none found", "bader_electrons_gained_by_the_electrode": 0.26, "bader_charges": {"Nb260": 2.04, "O97": -1.57, "O251": -1.2, "O227": -1.58, "O150": -1.2, "O214": -1.59, "Mo80": 0.24}, "their_changes_from_the_clean_stack": {"O97": 0.17, "O251": 0.16, "O227": 0.14, "O150": 0.09, "O214": 0.12, "Mo80": 0.0}, "spin_on_the_near_atoms_muB": 0.3, "shift_of_the_oxide's_bands_eV_by_distance_from_that_interface": {"4 Å": 0.07, "7 Å": 0.05, "10 Å": 0.03, "13 Å": 0.02, "16 Å": 0.0}}, "PBEsol": {"oxide_edges_nearest_the_defect_in_the_clean_stack_eV": {"valence": -2.6, "conduction": 1.01}, "those_edges_as_the_layer_of_defects_shifts_them_eV": {"valence": -2.54, "conduction": 1.08}, "peaks_that_it_adds_in_that_gap": "none found", "bader_electrons_gained_by_the_electrode": 0.26, "bader_charges": {"Nb260": 1.95, "O97": -1.52, "O251": -1.14, "O227": -1.53, "O150": -1.14, "O214": -1.55, "Mo80": 0.23}, "their_changes_from_the_clean_stack": {"O97": 0.17, "O251": 0.17, "O227": 0.14, "O150": 0.1, "O214": 0.13, "Mo80": -0.03}, "spin_on_the_near_atoms_muB": 0.0, "shift_of_the_oxide's_bands_eV_by_distance_from_that_interface": {"4 Å": 0.06, "7 Å": 0.04, "10 Å": 0.03, "13 Å": 0.01, "16 Å": 0.0}}}, "run_times": ["search of the defect's forms with the learned potential PET-MAD (259 atoms): 347 s on 16 vCPUs (AMD EPYC).", "relaxation with r²SCAN, 8 runs (259 atoms): 69 to 593 s each on 16 vCPUs (AMD EPYC, Intel Xeon).", "single point with r²SCAN, 3 runs (259 atoms): 315 to 3,062 s each on 16 vCPUs (AMD EPYC, Intel Xeon).", "relaxations with a learned potential, and not DFT (259 atoms): 15 s on one shared H100.", "single point with r²SCAN (259 atoms): 911 s on 32 vCPUs (Intel Xeon).", "single point with HSE06, 2 runs (259 atoms): 155 to 190 s each on one H200.", "single point with LAK, 2 runs (259 atoms): 894 to 2,221 s each on 16 vCPUs (AMD EPYC, Intel Xeon).", "single point with PBEsol, 2 runs (259 atoms): 379 to 523 s each on 16 vCPUs (AMD EPYC, Intel Xeon)."]}